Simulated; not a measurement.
{"formula": "Np2Rh3Pt3", "space_group": "Pmmm", "property": "Mössbauer parameters", "of": {"nucleus": "237Np"}, "method": {"name": "r²SCAN", "program": "dft", "known_error": "In our tests its isomer shifts missed 6 measured ones by 6 mm/s on average, of a range of 92."}, "notes": ["The parameters are for atoms at rest. They are calculated with harder PAW data than usual. Velocities are for the γ ray of 59.54 keV. The coupling is eQVzz, for the ground level's tabulated quadrupole moment Q of +3886 mb (Stone, IAEA, INDC(NDS)-0833, 2021).", "The isomer shift is against NpAl₂, from the density at the nucleus by a straight line that is fitted to the measured shifts of 6 sites. So few sites, of which only one is in a metal, make the known error itself unsure. The one of Np(VI) was missed by 16 mm/s when it was left out of the fit. We haven't compared this nucleus's calculated couplings with measured ones.", "Spin–orbit coupling is left out, which can move the gradients at and beside Np and Pt. In our tests it moved some heavy elements' by next to nothing, and Bi's in Bi₂Se₃ by over half.", "The gradients are those of the magnetic state, whose order, uneven filling of the orbitals or slight distortion can give a site a gradient or an asymmetry that the structure's symmetry forbids.", "A range runs over a site's atoms, which the magnetic state makes differ.", "The remaining notes are on the crystal's structure and ground state.", "A partly filled 5f shell has several states in r²SCAN, and a calculation can end in one that is up to 0.1 eV per atom above the lowest, with another gap and another ranking of the magnetic orders. In our tests, r²SCAN's volumes for metals with moments on uranium, plutonium or americium ran from 6% too small to 15% too large.", "The ground state's moments on neptunium are the spins alone, without the orbital moments that spin–orbit coupling brings. The real moments on neptunium, and their order, may be quite different, and in many such metals they vanish.", "DFT can miss strong correlation in the 5f bands of neptunium, so the real states at the Fermi level may be quite different.", "r²SCAN can give a metal moments that are too large, or that the real one lacks, and can choose the wrong order."], "caution": "The crystal's structure or ground state is in some doubt; see the notes after the results.", "values": {"sites": {"Np": {"isomer_shift_mm_per_s": {"from": -29, "to": -26}, "quadrupole_coupling_mm_per_s": null}}}, "structure": {"cell": {"a": 3.999, "b": 4.073, "c": 8.35}, "sites": [["Np", "2q", 0, 0, 0.2449], ["Rh", "1b", 0.5, 0, 0], ["Rh", "2t", 0.5, 0.5, 0.2496], ["Pt", "1d", 0.5, 0, 0.5], ["Pt", "1e", 0, 0.5, 0], ["Pt", "1g", 0, 0.5, 0.5]], "relaxed_in": "r²SCAN", "starting_structure": "a calculated one from the Alexandria database"}, "ground_state": {"method": "r²SCAN", "program": "dft", "energy_above_hull_meV_per_atom": 12, "magnetic_order": "ferrimagnetic"}, "notes_on_the_results": {"notes": ["At Np the calculation gives a quadrupole coupling eQVzz of −26.78 mm/s, from Vzz = −13.7 along c and η = 0.65 to 0.79, with Vzz in 10²¹ V/m².", "No quadrupole coupling is given as a value, since the f shell may be partly filled, and this calculation can't be relied on for which of its orbitals are filled.", "No hyperfine field is given, since at Np it usually comes mostly from the 5f electrons' orbital moment, which needs spin–orbit coupling.", "The remaining notes are on the crystal's structure and ground state.", "In its magnetic order, a distortion shifts atoms by up to 0.02 Å, which is averaged out in the structure that is given."]}, "run_times": {"this_property": ["r²SCAN single point with electric field gradients, 2 runs (16 atoms, spin-polarised, 800 eV cutoff): 4.4 min (360 k-points) and 8.7 min (720 k-points) on 16 vCPUs (Intel Xeon)."]}}